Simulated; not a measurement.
{"formula": "AgBiS2", "space_group": "R-3m", "property": "Bader charges", "method": {"name": "r²SCAN, with Bader's analysis of the density", "program": "our DFT code", "known_error": "In our tests on over 100 crystals, our DFT code's and VASP's mean charges of an element differed by 0.01 e in the median, and by about 0.3 e at most, in perchlorates, where our DFT code's match a calculation with all the electrons."}, "notes": ["A Bader charge is not an oxidation state: in a salt it's usually smaller, and in an alloy it also counts how the atoms share the space.", "Our own script averages the atoms' charges, and gives any maximum of the density on a bond between two like atoms of a non-metal or metalloid to those atoms.", "The values leave out spin–orbit coupling.", "The remaining notes are on the crystal's structure and ground state.", "A measured crystal that otherwise matches it is reported with a distortion to a lower symmetry, which the calculated one lacks.", "A real form can lie above another if it is made at high pressure or temperature. DFT can also misrank two forms, as r²SCAN puts rutile above anatase, and hcp Co above bcc.", "r²SCAN puts Cu's and Ag's filled d levels too high, so such a compound's gap is typically 0.6 to 1.1 eV too narrow, and can close.", "With spin–orbit coupling a gap in r²SCAN is usually too narrow, so it needn't be nearer the real one than the gap without."], "structure": {"cell": {"a": 4.027, "c": 19.014}, "sites": [["Ag", "3a", 0, 0, 0], ["Bi", "3b", 0, 0, 0.5], ["S", "6c", 0, 0, 0.2524]], "relaxed_in": "r²SCAN", "starting_structure": "a measured one from the Crystallography Open Database"}, "values": {"mean_charges_e": {"Ag": 0.5, "Bi": 1.33, "S": -0.91}, "mean_basin_volumes_Å3": {"Ag": 18.9, "Bi": 21.7, "S": 24.2}}, "ground_state": {"method": "r²SCAN", "program": "our DFT code", "energy_above_hull_meV_per_atom": 10, "magnetic_order": "none"}, "notes_on_the_results": {"notes": ["The remaining notes are on the crystal's structure and ground state.", "The crystal's relaxation began in space group P-3m1 with 12 atoms in the primitive cell, and ended within 0.03 Å of the higher symmetry of space group R-3m.", "The crystal lies 10 meV per atom above another structure of this formula, one from our own calculations in space group P3_121."]}, "run_times": {"this_property": ["Our DFT code, r²SCAN single point with Bader charges (4 atoms, 500 k-points): 5 s on 4 vCPUs (AMD EPYC)."]}}